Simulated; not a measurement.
{"formula": "Y2Pd2Pt4P", "space_group": "I4/mmm", "property": "plasma frequency and Fermi velocity", "method": {"name": "r²SCAN", "program": "The DFT code and BoltzTraP2 26.3.1", "known_error": "In our tests on 28 metals, its plasma frequencies missed the measured ones by 13% in the median and were mostly too high, most of all in the magnets Fe and FeSn, at 1.7 and 2.6 times the measured."}, "notes": ["BoltzTraP2 interpolated the bands from 1992 irreducible k-points. The sums over the Fermi surface are at 300 K, without spin–orbit coupling. The plasma frequency is Drude's, unscreened. All electrons are taken to have one mean free path λ, which isn't calculated. Correlations that make electrons heavier are left out."], "structure": {"cell": {"a": 6.093, "c": 8.551}, "sites": [["Y", "4d", 0, 0.5, 0.25], ["Pd", "4e", 0, 0, 0.2694], ["Pt", "8h", 0.2659, 0.2659, 0], ["P", "2a", 0, 0, 0]], "relaxed_in": "r²SCAN", "starting_structure": "a calculated one from the Alexandria database"}, "values": {"plasma_frequency_eV": 4.49, "rms_fermi_velocity_1e5_m_per_s": 5.83, "resistivity_times_mean_free_path_1e-16_ohm_m2": 15.2, "lowest_plasma_frequency_eV": 2.81, "highest_plasma_frequency_eV": 5.13, "resistivity_times_mean_free_path_along_best_axis_1e-16_ohm_m2": 11.5, "resistivity_times_mean_free_path_along_worst_axis_1e-16_ohm_m2": 40.9}, "ground_state": {"method": "r²SCAN", "program": "dft", "energy_above_hull_meV_per_atom": 69, "magnetic_order": "none"}, "notes_on_the_results": {"notes": ["The plasma frequency is 5.13 eV in the ab plane and 2.81 along c, with a root mean square of 4.49. On their own k-mesh, these sums have 0.40 states per eV and atom at the Fermi level.", "The resistivity times λ is 11.5 × 10⁻¹⁶ Ω m² in the ab plane and 40.9 along c, with a harmonic mean of 15.2."]}, "run_times": {"this_property": ["r²SCAN single point with band energies (9 atoms, 7×7×7 k-mesh, bands at 59 k-points): 10 s on 4 vCPUs (AMD EPYC).", "r²SCAN single point with band energies, 9 runs (9 atoms, 7×7×7 k-mesh): from 11 s (bands at 126 k-points) to 38 s (bands at 834 k-points) on 16 vCPUs, summing to 3.0 min.", "BoltzTraP2, band interpolation and Boltzmann transport, 5 runs (9 atoms, 5 bands): from 10 s (59 irreducible k-points) to 46 s (1,992 irreducible k-points) on 4 vCPUs (AMD EPYC), summing to 91 s.", "Together these used 55 vCPU-minutes."]}}